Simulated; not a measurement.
{"formula": "Rb2CO3", "space_group": "Pnma", "property": "electronic permittivity and Born charges", "method": {"name": "HSE06 perturbation theory, with the ions held, on the structure from r²SCAN", "program": "dft", "known_error": "In our tests of HSE06 on 19 crystals without moments, the electronic permittivity was typically 2% from the measured one, and at worst 35% too low."}, "notes": ["The indices and the reflectance, at normal incidence, hold well below the gap and above the vibrations, and the polarisability is by Clausius and Mossotti's relation. A single permittivity is a mean over directions, and the single index and the reflectance follow from the mean electronic permittivity. The principal indices are listed lowest first, and the birefringence is their spread.", "Tensors have x along a and y in the plane of a and b, and a Born tensor is that of the atom at its site's listed position, with a row for each direction of the field. An element's sites are numbered in the structure's order.", "The structure's stability wasn't tested in HSE06.", "The remaining notes are on the crystal's structure and ground state.", "The gap in r²SCAN is typically 20 to 30% too narrow, by our tests."], "values": {"electronic_permittivity": 2.25, "refractive_index": 1.5, "principal_refractive_indices": [1.44, 1.523, 1.538], "birefringence": 0.098, "reflectance_below_the_gap": 0.04, "electronic_polarisability_Å3_per_formula_unit": 7.81, "electronic_permittivity_tensor": [[2.07, 0, 0], [0, 2.37, 0], [0, 0, 2.32]], "born_charges_e": [{"site": "Rb1", "mean": 1.29, "tensor": [[1.34, 0, -0.04], [0, 1.25, 0], [0, 0, 1.27]]}, {"site": "Rb2", "mean": 1.2, "tensor": [[1.05, 0, 0.1], [0, 1.28, 0], [0.03, 0, 1.27]]}, {"site": "C", "mean": 2.07, "tensor": [[0.46, 0, 0.89], [0, 3.09, 0], [1.0, 0, 2.64]]}, {"site": "O1", "mean": -1.53, "tensor": [[-1.09, 0, -0.43], [0, -1.19, 0], [-0.52, 0, -2.31]]}, {"site": "O2", "mean": -1.51, "tensor": [[-0.88, -0.19, -0.21], [-0.23, -2.22, -0.54], [-0.27, -0.52, -1.43]]}]}, "structure": {"cell": {"a": 7.484, "b": 5.952, "c": 9.98}, "sites": [["Rb", "4c", 0.0329, 0.25, 0.2265], ["Rb", "4c", 0.1841, 0.25, 0.5823], ["C", "4c", 0.2568, 0.25, 0.9176], ["O", "4c", 0.3221, 0.25, 0.0379], ["O", "8d", 0.2258, 0.0618, 0.8575]], "relaxed_in": "r²SCAN", "starting_structure": "a calculated one from the Materials Project"}, "ground_state": {"method": "r²SCAN", "program": "dft", "energy_above_hull_meV_per_atom": 0, "magnetic_order": "none"}, "run_times": {"this_property": ["HSE06 single point (24 atoms, 8 k-points): 26 s on 16 vCPUs (Intel Xeon).", "HSE06 DFPT permittivity and Born charges with their ground state (24 atoms, 8 k-points, further k-points of its own for the field's response): 96 s on 16 vCPUs (Intel Xeon).", "Together these used 33 vCPU-minutes."]}}